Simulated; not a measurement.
{"material": "amorphous SiO₂/largely crystalline HfO₂ with an oxide layer of 75% V and 25% Tc", "family": "dipole layers between amorphous silica and largely crystalline hafnia", "design": {"dopant": "Tc", "codopant": "V", "share": 75}, "added_cations_1e14_per_cm2": {"Tc": 1.81, "V": 5.44}, "method": "Learned potentials made this structure. NEP89 quenched the two films, and PET-MAD relaxed them, and then, with every mass set to 25 u, melted the middle of the stack at 5000 K, held it at 3200 K for 4.5 ps, cooled it to 1400 K in 9 ps and then to 100 K, and relaxed it. r²SCAN at 500 eV (PAW, Γ point, dipole correction) then relaxed it for up to 12 steps, towards 0.12 eV/Å. Atoms tagged 0 stayed where the potentials put them, and those tagged 2 moved as one body. The undoped stacks' and crystalline oxides' values were calculated beforehand in the DFT code, with the same PAW files. A threshold shift is the vacuum step of a blank, which is the same stack with a layer of HfO₂, less this stack's. In trials with Tc alone, no chain of bonds joined the silica to the hafnia in 8 of 11 cells. The shift of such a cell is that of two separate faces with the oxide between them, and not of a bonded gate stack.", "check_against_measurements": "This method missed its check: for six elements, differences between mean shifts were 0.32 V off, where 0.25 was allowed and predicting no change gives 0.44. That supports a large change's direction, and not its size. The other quantities are unchecked. No measured shift was compared for Tc. No measured shift was compared for V.", "limits": "There is no silicon channel, gate metal or fixed charge, and the layer was put at the interface by hand. The potentials have no explicit long-range electrostatics. PET-MAD's energies favour large dipoles more than r²SCAN's do, so it probably exaggerates differences between layers. The slab's free faces can set its gap. The melt's height is fixed by an assumed volume for each oxide, which the added thickness mostly repeats.", "note": "This is one small glass. Its step scatters from glass to glass by 0.6 to 1.2 V, depending on the layer, so only the mean of many is a prediction. A state's shares are as the DFT code divides it among the atoms, and another division would give other shares.", "zero_of_the_shifts": "The blank only adds HfO₂ to HfO₂, which should shift nothing, yet its vacuum step lies 0.26 ± 0.05 V from that of the stack with no layer, for an unknown cause. So the zero of these shifts is unsure by about that much, and those from the blank were mostly more negative than the measured ones. This layer's mean shift is negative from the blank and positive from the stack with no layer, so the calculation doesn't show which way it moves a threshold.", "r2SCAN": {"vacuum_step_hafnia_less_silica_eV": -0.164, "slab_gap_eV": 0.755, "highest_filled_state_shares": {"O": 0.96, "Si": 0.0, "Hf": 0.04, "V": 0.0, "Tc": 0.0}, "lowest_empty_state_shares": {"O": 0.46, "Si": 0.01, "Hf": 0.01, "V": 0.01, "Tc": 0.51}, "threshold_shift_V": -0.61, "largest_force_left_eV_per_angstrom": 0.389, "dopants": {"Tc": {"effective_coordination_number": 3.89, "oxygen_bond_angstrom": 1.734, "share_of_its_oxygens_on_Si": 0.22, "share_of_its_oxygens_on_Hf": 0.33}, "V": {"effective_coordination_number": 3.9, "oxygen_bond_angstrom": 1.719, "share_of_its_oxygens_on_Si": 0.05, "share_of_its_oxygens_on_Hf": 0.76}}, "Si_O_Si_bridges": 46, "oxygens_on_one_Si": 4, "O_O_bonds": 0}, "structure_from_the_learned_potentials": {"cell_angstrom": [10.5, 10.5, 31.0], "elements": "O O O O O O Si O O O O Si O Si O O O O O O Si Si O O O Si O O Si Si O O Si O O O Si Si O O O Si O Si O Si O O O O O Si Si Si O O Si Si O Si O Si O Si O O O Si O O O Si O O O Hf O O O Hf Hf Hf O O O Hf Hf O O O O O O O O O O O Hf O O Hf O Hf O Hf O O Hf Hf O O Hf O O Hf Hf Hf O O O O O Hf Hf Hf O O O O O O Hf O O O Hf Hf O O Hf Hf O O O V O O O O O V Tc O O O Tc V O V O O O O O O O O O O V O O V", "tags": "100011010110110101000100011010111101001101001011100110001101101100100010121122221211212212122221111112212112212121122112222121111212211211122212111111111111111111111111111111", "positions_angstrom": [[8.031, 2.75, 16.889], [0.661, 9.747, 8.359], [6.392, 0.08, 6.094], [7.056, 6.276, 7.984], [9.993, 1.46, 11.821], [6.634, 4.24, 9.81], [3.548, 4.322, 8.606], [3.8, 8.996, 18.4], [1.014, 5.761, 5.736], [2.508, 8.176, 9.761], [6.623, 6.479, 17.133], [2.032, 4.522, 6.035], [2.865, 6.467, 11.96], [7.609, 9.095, 9.834], [0.21, 8.219, 6.241], [8.858, 2.197, 9.635], [8.786, 9.761, 7.084], [3.245, 5.541, 9.67], [6.623, 9.384, 8.509], [3.448, 2.837, 9.254], [7.683, 5.137, 8.915], [6.4, 5.884, 13.479], [4.848, 4.446, 7.637], [6.923, 8.059, 6.159], [3.56, 4.6, 5.384], [9.884, 6.796, 9.582], [6.778, 4.829, 12.32], [0.083, 6.417, 8.148], [1.846, 9.662, 9.524], [8.781, 2.547, 8.109], [8.155, 10.451, 10.527], [1.731, 8.055, 16.384], [5.385, 0.11, 13.668], [4.786, 9.15, 13.062], [0.452, 0.403, 5.981], [3.138, 3.93, 13.046], [10.4, 6.648, 6.538], [6.131, 1.59, 6.662], [0.677, 6.608, 10.556], [6.569, 8.443, 10.906], [1.228, 3.154, 5.586], [3.696, 2.543, 12.398], [7.602, 1.926, 7.221], [0.953, 1.858, 6.547], [8.977, 8.189, 9.576], [5.069, 4.354, 6.03], [8.745, 5.725, 9.991], [6.863, 7.413, 13.223], [7.425, 2.354, 11.679], [2.431, 1.623, 7.157], [10.278, 2.245, 7.602], [1.003, 0.866, 11.998], [8.581, 1.43, 10.998], [3.51, 1.493, 8.349], [5.62, 2.829, 5.71], [5.017, 1.381, 7.815], [6.287, 8.741, 12.476], [6.44, 3.607, 11.306], [8.871, 6.285, 6.051], [3.293, 5.537, 13.22], [1.194, 10.15, 10.944], [7.275, 6.494, 6.393], [6.824, 2.835, 14.657], [2.324, 6.682, 10.44], [2.263, 4.556, 7.647], [8.531, 4.134, 7.977], [6.294, 7.979, 19.838], [10.399, 9.663, 6.914], [6.222, 5.468, 5.638], [3.064, 0.186, 9.158], [9.363, 3.57, 14.39], [7.186, 9.444, 6.974], [8.693, 7.922, 17.859], [4.017, 10.228, 25.604], [0.559, 2.154, 15.806], [8.977, 3.63, 18.716], [9.253, 2.582, 23.603], [7.513, 7.788, 25.559], [7.519, 10.231, 25.607], [5.764, 3.829, 25.187], [5.911, 1.88, 20.919], [7.516, 1.171, 24.082], [8.46, 0.253, 17.857], [7.255, 5.404, 14.804], [4.014, 2.535, 25.554], [2.111, 9.569, 17.816], [4.019, 6.415, 24.081], [9.266, 0.051, 23.793], [0.454, 6.557, 21.937], [4.013, 4.978, 25.612], [4.632, 6.01, 19.123], [2.259, 2.575, 23.602], [0.519, 4.975, 25.616], [9.261, 7.829, 23.601], [5.768, 0.052, 23.79], [7.466, 1.6, 22.071], [7.946, 5.459, 19.249], [6.404, 9.391, 17.576], [2.194, 7.591, 21.408], [7.479, 9.288, 22.241], [0.393, 1.073, 22.018], [5.769, 9.08, 25.179], [5.762, 2.579, 23.599], [5.296, 7.814, 18.056], [7.514, 4.98, 25.616], [9.239, 2.065, 21.268], [1.967, 2.566, 20.675], [0.509, 2.533, 25.557], [9.263, 3.83, 25.191], [7.882, 9.444, 19.205], [5.768, 5.3, 23.797], [3.6, 9.15, 21.414], [7.516, 6.418, 24.087], [5.404, 1.615, 17.736], [4.098, 6.511, 21.81], [2.27, 9.077, 25.179], [0.52, 6.412, 24.084], [9.456, 9.281, 21.883], [2.347, 5.252, 20.329], [2.275, 7.824, 23.595], [7.509, 2.537, 25.559], [4.023, 7.786, 25.552], [9.267, 5.303, 23.804], [9.111, 6.044, 21.043], [4.016, 1.166, 24.079], [2.298, 0.386, 21.336], [1.04, 9.2, 21.556], [9.065, 8.036, 20.403], [1.868, 7.547, 19.32], [0.524, 7.783, 25.551], [8.972, 0.116, 20.499], [2.268, 5.297, 23.794], [9.267, 9.082, 25.184], [1.81, 0.387, 19.331], [4.906, 3.792, 20.707], [0.517, 10.224, 25.61], [6.887, 0.708, 16.783], [5.742, 8.825, 21.555], [4.107, 1.208, 21.851], [2.264, 0.049, 23.79], [0.515, 1.165, 24.084], [2.265, 3.829, 25.187], [2.883, 0.393, 16.568], [5.769, 7.828, 23.595], [8.852, 0.743, 14.987], [1.408, 5.868, 18.899], [2.346, 6.018, 14.455], [4.196, 7.072, 16.355], [8.919, 5.0, 16.844], [0.691, 3.964, 18.614], [2.097, 5.586, 17.301], [4.137, 5.268, 20.508], [0.044, 0.692, 15.178], [4.813, 5.859, 13.668], [2.833, 2.619, 18.124], [0.923, 0.337, 13.592], [8.023, 3.806, 15.343], [1.389, 2.424, 19.169], [6.852, 10.236, 12.915], [2.623, 6.688, 16.052], [10.136, 1.974, 19.28], [7.526, 6.326, 22.033], [4.906, 3.087, 11.43], [5.712, 0.226, 15.219], [10.3, 6.13, 19.032], [4.429, 1.34, 13.211], [3.986, 2.831, 15.694], [6.124, 0.002, 20.281], [2.285, 1.859, 11.858], [9.477, 4.029, 20.797], [3.84, 1.844, 16.932], [0.307, 10.031, 16.394], [7.561, 2.593, 19.748], [8.153, 6.348, 17.742]]}, "structure_after_r2SCAN": {"cell_angstrom": [10.5, 10.5, 31.0], "elements": "O O O O O O Si O O O O Si O Si O O O O O O Si Si O O O Si O O Si Si O O Si O O O Si Si O O O Si O Si O Si O O O O O Si Si Si O O Si Si O Si O Si O Si O O O Si O O O Si O O O Hf O O O Hf Hf Hf O O O Hf Hf O O O O O O O O O O O Hf O O Hf O Hf O Hf O O Hf Hf O O Hf O O Hf Hf Hf O O O O O Hf Hf Hf O O O O O O Hf O O O Hf Hf O O Hf Hf O O O V O O O O O V Tc O O O Tc V O V O O O O O O O O O O V O O V", "tags": "100011010110110101000100011010111101001101001011100110001101101100100010121122221211212212122221111112212112212121122112222121111212211211122212111111111111111111111111111111", "positions_angstrom": [[7.409, 2.552, 16.817], [0.661, 9.747, 8.359], [6.392, 0.08, 6.094], [7.056, 6.276, 7.984], [9.972, 1.414, 11.83], [6.632, 4.25, 9.811], [3.548, 4.322, 8.606], [3.247, 8.888, 18.313], [1.014, 5.761, 5.736], [2.502, 8.173, 9.725], [6.084, 6.319, 17.198], [2.032, 4.522, 6.035], [2.855, 6.495, 11.938], [7.602, 9.095, 9.833], [0.21, 8.219, 6.241], [8.859, 2.195, 9.636], [8.786, 9.761, 7.084], [3.247, 5.548, 9.659], [6.623, 9.384, 8.509], [3.448, 2.837, 9.254], [7.683, 5.137, 8.915], [6.258, 5.895, 13.493], [4.848, 4.446, 7.637], [6.923, 8.059, 6.159], [3.56, 4.6, 5.384], [9.88, 6.802, 9.579], [6.634, 4.843, 12.327], [0.083, 6.417, 8.148], [1.845, 9.661, 9.518], [8.781, 2.547, 8.109], [8.122, 10.458, 10.524], [1.281, 7.966, 16.233], [5.287, 0.085, 13.579], [4.687, 9.14, 12.955], [0.452, 0.403, 5.981], [3.091, 3.94, 12.945], [10.4, 6.648, 6.538], [6.131, 1.59, 6.662], [0.673, 6.618, 10.548], [6.554, 8.417, 10.871], [1.228, 3.154, 5.586], [3.638, 2.538, 12.333], [7.602, 1.926, 7.221], [0.953, 1.858, 6.547], [8.971, 8.194, 9.565], [5.069, 4.354, 6.03], [8.746, 5.728, 9.986], [6.738, 7.406, 13.194], [7.415, 2.379, 11.675], [2.431, 1.623, 7.157], [10.278, 2.245, 7.602], [0.98, 0.812, 12.016], [8.564, 1.435, 11.004], [3.51, 1.493, 8.349], [5.62, 2.829, 5.71], [5.017, 1.381, 7.815], [6.202, 8.724, 12.422], [6.397, 3.611, 11.302], [8.871, 6.285, 6.051], [3.186, 5.533, 13.205], [1.179, 10.118, 10.935], [7.275, 6.494, 6.393], [6.224, 3.045, 14.551], [2.32, 6.69, 10.422], [2.263, 4.556, 7.647], [8.531, 4.134, 7.977], [5.663, 7.867, 19.919], [10.399, 9.663, 6.914], [6.222, 5.468, 5.638], [3.064, 0.186, 9.158], [8.879, 3.371, 14.472], [7.186, 9.444, 6.974], [8.06, 7.859, 17.858], [3.439, 10.075, 25.632], [0.258, 2.091, 15.726], [8.185, 3.399, 18.763], [8.675, 2.428, 23.631], [6.935, 7.635, 25.587], [6.941, 10.078, 25.635], [5.186, 3.676, 25.215], [5.28, 1.783, 21.07], [6.938, 1.017, 24.11], [7.779, 0.228, 18.016], [7.094, 5.466, 14.833], [3.437, 2.382, 25.582], [1.467, 9.308, 17.921], [3.441, 6.262, 24.109], [8.688, -0.102, 23.821], [-0.184, 6.468, 21.94], [3.436, 4.825, 25.64], [4.065, 5.847, 19.16], [1.681, 2.422, 23.629], [-0.058, 4.822, 25.644], [8.683, 7.676, 23.629], [5.19, -0.101, 23.817], [6.915, 1.478, 22.094], [7.405, 5.345, 19.274], [5.799, 9.231, 17.641], [1.576, 7.461, 21.372], [6.886, 9.138, 22.246], [-0.096, 1.046, 22.044], [5.191, 8.927, 25.207], [5.184, 2.425, 23.626], [4.718, 7.638, 18.13], [6.936, 4.827, 25.644], [8.717, 1.881, 21.356], [1.51, 2.471, 20.603], [-0.068, 2.38, 25.585], [8.685, 3.677, 25.219], [7.248, 9.351, 19.332], [5.19, 5.146, 23.825], [2.978, 9.024, 21.397], [6.938, 6.265, 24.114], [4.582, 1.463, 17.722], [3.514, 6.408, 21.827], [1.692, 8.924, 25.207], [-0.058, 6.259, 24.112], [8.863, 8.999, 21.928], [1.732, 5.262, 20.349], [1.697, 7.671, 23.622], [6.931, 2.384, 25.587], [3.445, 7.633, 25.58], [8.69, 5.15, 23.832], [8.505, 5.858, 21.058], [3.438, 1.013, 24.107], [1.718, 0.249, 21.344], [0.432, 9.099, 21.58], [8.42, 7.859, 20.407], [1.274, 7.52, 19.296], [-0.053, 7.63, 25.579], [8.447, -0.046, 20.602], [1.69, 5.144, 23.822], [8.689, 8.928, 25.212], [1.237, 0.263, 19.333], [4.229, 3.667, 20.813], [-0.06, 10.071, 25.638], [6.179, 0.575, 16.971], [5.114, 8.702, 21.636], [3.511, 1.055, 21.91], [1.686, -0.104, 23.818], [-0.063, 1.012, 24.112], [1.688, 3.676, 25.215], [2.216, 0.174, 16.513], [5.191, 7.674, 23.622], [8.873, 0.658, 14.504], [0.738, 5.704, 18.82], [2.09, 5.914, 14.352], [3.682, 6.87, 16.416], [8.328, 4.783, 16.917], [0.082, 3.971, 18.796], [1.46, 5.491, 17.227], [3.505, 5.157, 20.554], [-0.07, 0.565, 15.123], [4.672, 5.873, 13.741], [2.007, 2.547, 17.932], [0.958, 0.245, 13.593], [7.529, 3.718, 15.373], [0.786, 2.331, 19.169], [6.762, 10.215, 12.866], [2.127, 6.556, 15.993], [9.531, 1.89, 19.304], [6.955, 6.152, 22.062], [4.875, 3.058, 11.378], [5.57, 0.207, 15.138], [9.694, 6.197, 18.845], [4.367, 1.321, 13.115], [3.289, 2.511, 15.521], [5.528, -0.092, 20.356], [2.219, 1.85, 11.827], [8.772, 3.838, 20.813], [3.071, 1.657, 16.846], [-0.233, 9.971, 16.45], [6.75, 2.484, 19.687], [7.633, 6.253, 17.772]]}, "run_times": ["melt and quench of 2 cells with the learned potential PET-MAD, 64 runs (174 atoms): 2,580 to 5,944 s each on 4 vCPUs (AMD EPYC, Intel Xeon).", "r²SCAN relaxation, 127 runs (174 atoms): 127 to 1,290 s each on 16 vCPUs (AMD EPYC, Intel Xeon).", "HSE06 single point, 4 runs (174 atoms): 1,443 to 2,003 s each on 16 vCPUs (Intel Xeon)."]}